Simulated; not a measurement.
{"subject": "A step of wet etching: the Si–C bond of SiF₃–CH₂SiH₃, attacked in water by H₃O⁺ (hydrolysis), with 3 further water molecules", "context": "The cluster is a free molecule that stands for one site of SiC or SiCO, with no lattice to hold it. The etchant is met in acid baths. Clusters and etchants are crossed systematically, so this needn't be a workable etch, and one step's rate isn't a film's etch rate.", "cluster_smiles": "F[Si:1](F)(F)[CH2:2][SiH3]", "etchant_smiles": "[OH3+:3]", "numbered_atoms": "1 is the centre, 2 leaves it, and 3 or an atom like it attacks. Protons on N, O, S and halogens are free to move, so the names are of the starting forms.", "total_charge": 1, "method": {"search": "A learned potential (OrbMol-v2), with a correction for the solvent that we fitted to DFT, searched at random for the complexes, intermediates and saddles, with protons passing directly or by way of the other molecules. It kept only paths on which the named etchant breaks the named bond, though a water may bind the centre too, and which leave the cluster's other bonds whole. So an attack by another of the molecules, on another bond or on a capping group may be faster. Most of that search ran on a quicker network that we taught to copy the potential, which then refined the lowest. All structures are closed shells, so no path by way of radicals, or of the solid's own electrons and holes, was searched.", "structures_and_vibrations": "B3LYP-D4 in PySCF, in a C-PCM continuum of water with SMD's radii (but at least 2 Å for metals), then converged the lowest candidates, followed each saddle downhill to both its ends by relaxations in short steps, and gave the vibrations, by differences of its forces. Its basis is def2-SVP on H to F, and def2-TZVP on heavier atoms without the main groups' f functions, with diffuse functions on N, chalcogens and halogens. Every structure, vibration and energy here is from DFT or beyond. ", "energies": "Final energies are single points by PySCF, in the def2-TZVPD basis with density fitting, in SMD's continuum of water at 25 °C, with SMD18's radii for Br and I and at least 2 Å for each metal. Elements past Kr have def2's scalar-relativistic core potentials, and there is no other relativity, no spin–orbit coupling and no counterpoise correction. The second continuum is C-PCM, with 1.2 times the van der Waals radii (1.32 Å for H, and at least 2.4 Å for metals) and no surface tensions. The values in a vacuum are on the same structures. There most ions with two or more negative charges don't bind their last electrons, which only the basis holds in. CCSD(T) is a composite estimate of its basis limit in a vacuum, with ωB97M-V's solvation energy added: Hartree–Fock in quadruple zeta, MP2's correlation extrapolated from triple and quadruple zeta (both by PySCF), and Psi4's DLPNO-CCSD(T) less its local MP2 in triple zeta, with its normal cut-offs, but for a tight one on pairs and looser ones on triples. The bases are jun-cc-pV(n+d)Z for H, B to F and Al to Cl, cc-pwCVnZ for the d block, and aug-cc-pwCVnZ less its highest diffuse shell for the heavier p block, with core potentials from Cu on. The d block's outer cores and the heavier p block's d shells are correlated, and other cores are frozen. On 14 small reactions of ours, the local approximation was 0.014 eV (0.6% of their mean size) from canonical CCSD(T) on average, and at most 0.04 eV (3%), and bound every complex a little too weakly.", "charges_and_bond_orders": "Charges, Wiberg's bond orders (both in intrinsic atomic orbitals) and frontier levels are ωB97M-V's in SMD. Atoms are numbered by their lines in that point's own structure, and angles are in degrees.", "free_energies": "A free energy adds to each method's energy the zero-point and thermal terms of a rigid rotor and harmonic oscillator, with Grimme's free-rotor entropy for soft modes, at 1 mol/L. Each state is the lowest arrangement that was found for it, with no symmetry number or entropy of conformers, so values are for one bond. Changes of conformer and of hydrogen bonds, the moves of protons away from an intermediate's centre or within the reactants' and products' complexes, and a metal's uptake of water are all taken to be fast.", "barriers_and_rates": "The barrier is the largest rise in free energy along the path, from the separate reactants, their complex, or any intermediate that is reached before that rise's top. B3LYP-D4, with estimated thermal terms, judges which minima off the path are so reached. But where such a minimum seemed deep enough to raise the barrier, and its way in lay within about 30 kJ/mol of that top, ωB97M-V at 25 °C settles it for all methods. Every method's barrier is along the path that is lowest by ωB97M-V, which needn't be its own lowest. Rates are Eyring's, with no tunnelling or recrossing. The continuum is that of pure water at 25 °C at every temperature, which is a rough stand-in for a hot or concentrated bath, and its own entropy is counted in the energy. Bringing molecules together costs a gas's entropy here, so a barrier from the separate reactants probably grows too fast with temperature, by roughly 15 kJ/mol in 100 K, and these rates give no reliable activation energy."}, "known_errors": "These calculations missed their check against measurements, in every method. On 31 measured rates of molecules in water, ωB97M-V's barriers are 13 kJ/mol (17%) off on average, which is over a hundredfold in rate. It orders 49 of 53 clearly different pairs of molecules' rates rightly, but its differences are about as far off as the measured ones are large. Against 19 etch rates of Si, Ge and their compounds, each taken as one site's barrier, it's 27 kJ/mol (30%) off, and orders only 16 of 21 clear pairs rightly, so it doesn't predict selectivities. Its 22 activation energies are 30 kJ/mol (51%) too low on average. No molecule tested an oxidation, fluoride's attack on Si, or any bond of Si or Ge but Si–O, and nothing tested HfO₂, ZrO₂, a low-k film or any III–V compound but AlN. H₃O⁺ has to stay beside the bond, and one of its own few waters attacks, so its barrier is probably higher than in a bath. Water's own path also runs in such a bath, so a barrier above water's doesn't mean that this etchant slows the step. In our own tests, three new searches in place of the one, with an earlier and less thorough way of following them up, moved 102 barriers by 4 kJ/mol (6%) on average, 13 of them by over 10, and by at most 26. Converging and vibrating the structures again in a triple-zeta basis on every atom moved 21 smaller cases' barriers by 1.2 kJ/mol (1.4%) on average, and by at most 4. The forces leave out the grid's response. Adding it, on a finer grid, moved 34 structures' free energies by 0.3 kJ/mol on average (0.4% of a typical barrier), and by at most 3.", "separate_reactants": {"about": "The zero of every level is the cluster alone at 1 mol/L, and the etchant together with its waters at 1 mol/L, each in the continuum.", "cluster": {"centre": "Si2", "centre's_charge": 2.04, "centre's_neighbours": [{"atoms": "Si2–C5", "group": "CH₂(Si), which leaves", "length_ang": 1.812, "bond_order": 0.83, "charge": -1.17}, {"atoms": "Si2–F1", "group": "F", "length_ang": 1.598, "bond_order": 0.65, "charge": -0.57, "hydrogen_bonds_accepted": 0, "angle_from_the_leaving_atom": 113}, {"atoms": "Si2–F3", "group": "F", "length_ang": 1.598, "bond_order": 0.65, "charge": -0.57, "hydrogen_bonds_accepted": 0, "angle_from_the_leaving_atom": 113}, {"atoms": "Si2–F4", "group": "F", "length_ang": 1.598, "bond_order": 0.66, "charge": -0.57, "hydrogen_bonds_accepted": 0, "angle_from_the_leaving_atom": 114}], "highest_filled_eV": -11.621, "lowest_empty_eV": 0.844}, "etchant_with_its_waters": {"molecules": "H₃O⁺ + 3 H₂O", "highest_filled_eV": -12.24, "imaginary_modes_counted_as_real_per_cm": ["30i"]}}, "mechanism": "associative: the centre takes a new group, and the bond breaks afterwards", "lowest_path_found": [{"point": "the reactants' complex", "molecules": "Si₂CH₅F₃ + H₃O⁺ + 3 H₂O", "free_energy_at_25_C_kJ_per_mol": {"ωB97M-V": 38.1, "PBE0-D3(BJ)": 37.3, "r²SCAN-D4": 36.8, "LC-ωPBE-D3(BJ)": 39.5, "CCSD(T)": 41.2, "ωB97M-V in C-PCM": 44.9}, "energy_without_thermal_terms_by_ωB97M-V_kJ_per_mol": -19.3, "centre": "Si2", "centre's_charge": 2.02, "centre's_neighbours": [{"atoms": "Si2–C5", "group": "CH₂(Si), which leaves", "length_ang": 1.813, "bond_order": 0.83, "charge": -1.16}, {"atoms": "Si2–F1", "group": "F", "length_ang": 1.602, "bond_order": 0.64, "charge": -0.56, "hydrogen_bonds_accepted": 1, "angle_from_the_leaving_atom": 115}, {"atoms": "Si2–F3", "group": "F", "length_ang": 1.603, "bond_order": 0.65, "charge": -0.57, "hydrogen_bonds_accepted": 0, "angle_from_the_leaving_atom": 111}, {"atoms": "Si2–F4", "group": "F", "length_ang": 1.596, "bond_order": 0.66, "charge": -0.57, "hydrogen_bonds_accepted": 0, "angle_from_the_leaving_atom": 116}]}, {"point": "saddle 1", "what": "Between the two ends of its descents, Si2–O8 forms.", "unstable_mode_per_cm": "26i", "that_mode_mostly_changes": ["Si2–O8"], "free_energy_at_25_C_kJ_per_mol": {"ωB97M-V": 61.4, "PBE0-D3(BJ)": 64.0, "r²SCAN-D4": 61.9, "LC-ωPBE-D3(BJ)": 65.3, "CCSD(T)": 65.8, "ωB97M-V in C-PCM": 77.1}, "energy_without_thermal_terms_by_ωB97M-V_kJ_per_mol": -5.7, "note": "By ωB97M-V, with the thermal terms, it lies under a neighbouring minimum, and so is no barrier from that side.", "centre": "Si2", "centre's_charge": 2.01, "centre's_neighbours": [{"atoms": "Si2–C5", "group": "CH₂(Si), which leaves", "length_ang": 1.818, "bond_order": 0.83, "charge": -1.15}, {"atoms": "Si2–F1", "group": "F", "length_ang": 1.61, "bond_order": 0.63, "charge": -0.58, "hydrogen_bonds_accepted": 0, "angle_from_the_leaving_atom": 109}, {"atoms": "Si2–F3", "group": "F", "length_ang": 1.599, "bond_order": 0.65, "charge": -0.57, "hydrogen_bonds_accepted": 0, "angle_from_the_leaving_atom": 117}, {"atoms": "Si2–F4", "group": "F", "length_ang": 1.597, "bond_order": 0.66, "charge": -0.57, "hydrogen_bonds_accepted": 0, "angle_from_the_leaving_atom": 116}, {"atoms": "Si2–O8", "group": "OH₂", "length_ang": 2.938, "bond_order": 0.06, "charge": -0.81, "hydrogen_bonds_accepted": 0, "angle_from_the_leaving_atom": 81}]}, {"point": "intermediate 1", "what": "an adduct", "molecules": "Si₂CH₇OF₃ + H₃O⁺ + 2 H₂O", "free_energy_at_25_C_kJ_per_mol": {"ωB97M-V": 65.2, "PBE0-D3(BJ)": 67.3, "r²SCAN-D4": 65.1, "LC-ωPBE-D3(BJ)": 66.8, "CCSD(T)": 73.6, "ωB97M-V in C-PCM": 86.9}, "energy_without_thermal_terms_by_ωB97M-V_kJ_per_mol": -11.5, "centre": "Si2", "centre's_charge": 1.95, "centre's_neighbours": [{"atoms": "Si2–C5", "group": "CH₂(Si), which leaves", "length_ang": 1.85, "bond_order": 0.78, "charge": -1.14}, {"atoms": "Si2–F1", "group": "F", "length_ang": 1.671, "bond_order": 0.55, "charge": -0.63, "hydrogen_bonds_accepted": 0, "angle_from_the_leaving_atom": 97}, {"atoms": "Si2–F3", "group": "F", "length_ang": 1.631, "bond_order": 0.6, "charge": -0.59, "hydrogen_bonds_accepted": 0, "angle_from_the_leaving_atom": 120}, {"atoms": "Si2–F4", "group": "F", "length_ang": 1.628, "bond_order": 0.62, "charge": -0.59, "hydrogen_bonds_accepted": 0, "angle_from_the_leaving_atom": 120}, {"atoms": "Si2–O8", "group": "OH₂", "length_ang": 1.974, "bond_order": 0.35, "charge": -0.71, "hydrogen_bonds_accepted": 0, "angle_from_the_leaving_atom": 93}]}, {"point": "saddle 2", "what": "Between the two ends of its descents, Si2–O10 forms, Si2–C5 breaks, H22 moves from O8 to O9, H23 moves from O10 to C5 and H24 moves from O7 to O10.", "unstable_mode_per_cm": "271i", "that_mode_mostly_changes": ["O10–H23"], "free_energy_at_25_C_kJ_per_mol": {"ωB97M-V": 182.1, "PBE0-D3(BJ)": 179.7, "r²SCAN-D4": 165.6, "LC-ωPBE-D3(BJ)": 180.9, "CCSD(T)": 196.1, "ωB97M-V in C-PCM": 192.8}, "energy_without_thermal_terms_by_ωB97M-V_kJ_per_mol": 114.2, "centre": "Si2", "centre's_charge": 1.97, "centre's_neighbours": [{"atoms": "Si2–C5", "group": "CH₃(Si), which leaves", "length_ang": 2.0, "bond_order": 0.49, "charge": -1.07}, {"atoms": "Si2–F1", "group": "F", "length_ang": 1.668, "bond_order": 0.53, "charge": -0.63, "hydrogen_bonds_accepted": 0, "angle_from_the_leaving_atom": 87}, {"atoms": "Si2–F3", "group": "F", "length_ang": 1.675, "bond_order": 0.53, "charge": -0.63, "hydrogen_bonds_accepted": 0, "angle_from_the_leaving_atom": 87}, {"atoms": "Si2–F4", "group": "F", "length_ang": 1.629, "bond_order": 0.61, "charge": -0.58, "hydrogen_bonds_accepted": 0, "angle_from_the_leaving_atom": 116}, {"atoms": "Si2–O8", "group": "OH", "length_ang": 1.677, "bond_order": 0.69, "charge": -0.82, "hydrogen_bonds_accepted": 1, "angle_from_the_leaving_atom": 129}], "other_changing_bonds": [{"atoms": "C5–H23", "length_ang": 1.216, "bond_order": 0.58}, {"atoms": "O8–H22", "length_ang": 1.468, "bond_order": 0.21}, {"atoms": "O9–H22", "length_ang": 1.044, "bond_order": 0.61}, {"atoms": "O10–H23", "length_ang": 1.533, "bond_order": 0.18}]}, {"point": "the products' complex", "molecules": "SiHOF₃ + SiCH₆ + H₃O⁺ + 2 H₂O", "energy_without_thermal_terms_by_ωB97M-V_kJ_per_mol": -83.7, "centre": "Si2", "centre's_charge": 2.14, "centre's_neighbours": [{"atoms": "Si2–C5", "group": "CH₃(Si), which leaves", "length_ang": 4.215, "bond_order": 0, "charge": -0.88}, {"atoms": "Si2–F1", "group": "F", "length_ang": 1.587, "bond_order": 0.66, "charge": -0.56, "hydrogen_bonds_accepted": 0}, {"atoms": "Si2–F3", "group": "F", "length_ang": 1.584, "bond_order": 0.66, "charge": -0.57, "hydrogen_bonds_accepted": 0}, {"atoms": "Si2–F4", "group": "F", "length_ang": 1.588, "bond_order": 0.66, "charge": -0.57, "hydrogen_bonds_accepted": 0}, {"atoms": "Si2–O8", "group": "OH", "length_ang": 1.588, "bond_order": 0.83, "charge": -0.9, "hydrogen_bonds_accepted": 1}]}], "barrier": {"range_over_the_methods_kJ_per_mol": 30.5, "that_range_as_percent_of_ωB97M-V's_barrier": 17, "by_ωB97M-V_it_runs": "from the separate reactants to saddle 2", "its_parts_by_ωB97M-V_kJ_per_mol": {"energy_in_a_vacuum": 157.3, "the_continuum": -43.2, "zero_point_energy": 6.2, "thermal_enthalpy": -6.8, "minus_T_times_entropy": 68.5}, "the_same_rise_by_the_structures'_B3LYP-D4_kJ_per_mol": 191.7}, "rates": [{"celsius": 25, "barrier_by_ωB97M-V_kJ_per_mol": 182.1, "log10_of_the_rate_per_second_with_1_mol_per_L_of_etchant": {"ωB97M-V": -19.1, "PBE0-D3(BJ)": -18.7, "r²SCAN-D4": -16.2, "LC-ωPBE-D3(BJ)": -18.9, "CCSD(T)": -21.6, "ωB97M-V in C-PCM": -21.0}, "log10_of_the_dilute_rate_constant_from_the_separate_reactants_by_ωB97M-V_L_per_mol_s": -19.1}, {"celsius": 80, "barrier_by_ωB97M-V_kJ_per_mol": 194.1, "log10_of_the_rate_per_second_with_1_mol_per_L_of_etchant": {"ωB97M-V": -15.8, "PBE0-D3(BJ)": -15.5, "r²SCAN-D4": -13.4, "LC-ωPBE-D3(BJ)": -15.7, "CCSD(T)": -17.9, "ωB97M-V in C-PCM": -17.4}}, {"celsius": 160, "barrier_by_ωB97M-V_kJ_per_mol": 211.5, "log10_of_the_rate_per_second_with_1_mol_per_L_of_etchant": {"ωB97M-V": -12.5, "PBE0-D3(BJ)": -12.3, "r²SCAN-D4": -10.6, "LC-ωPBE-D3(BJ)": -12.4, "CCSD(T)": -14.2, "ωB97M-V in C-PCM": -13.8}}], "another_path": {"mechanism": "associative: the centre takes a new group, and the bond breaks afterwards", "points": ["the reactants' complex", {"point": "saddle 3", "what": "Between the two ends of its descents, Si2–O7 forms and H18 moves from O7 to O8.", "unstable_mode_per_cm": "203i", "that_mode_mostly_changes": ["O7–H18", "O8–H18"], "free_energy_at_25_C_kJ_per_mol": {"ωB97M-V": 85.9, "PBE0-D3(BJ)": 82.1, "r²SCAN-D4": 76.9, "LC-ωPBE-D3(BJ)": 83.8, "CCSD(T)": 98.2, "ωB97M-V in C-PCM": 114.3}, "energy_without_thermal_terms_by_ωB97M-V_kJ_per_mol": 14.9, "centre": "Si2", "centre's_charge": 1.93, "centre's_neighbours": [{"atoms": "Si2–C5", "group": "CH₂(Si), which leaves", "length_ang": 1.856, "bond_order": 0.77, "charge": -1.13}, {"atoms": "Si2–F1", "group": "F", "length_ang": 1.685, "bond_order": 0.53, "charge": -0.64, "hydrogen_bonds_accepted": 0, "angle_from_the_leaving_atom": 95}, {"atoms": "Si2–F3", "group": "F", "length_ang": 1.639, "bond_order": 0.6, "charge": -0.6, "hydrogen_bonds_accepted": 0, "angle_from_the_leaving_atom": 122}, {"atoms": "Si2–F4", "group": "F", "length_ang": 1.637, "bond_order": 0.61, "charge": -0.59, "hydrogen_bonds_accepted": 0, "angle_from_the_leaving_atom": 123}, {"atoms": "Si2–O7", "group": "OH", "length_ang": 1.909, "bond_order": 0.41, "charge": -0.75, "hydrogen_bonds_accepted": 2, "angle_from_the_leaving_atom": 91}], "other_changing_bonds": [{"atoms": "O7–H18", "length_ang": 1.325, "bond_order": 0.32}, {"atoms": "O8–H18", "length_ang": 1.122, "bond_order": 0.51}]}, {"point": "intermediate 2", "what": "an adduct", "molecules": "Si₂CH₆OF₃⁻ + 2 H₃O⁺ + H₂O", "free_energy_at_25_C_kJ_per_mol": {"ωB97M-V": 76.2, "PBE0-D3(BJ)": 75.1, "r²SCAN-D4": 70.5, "LC-ωPBE-D3(BJ)": 74.5, "CCSD(T)": 89.3, "ωB97M-V in C-PCM": 100.0}, "energy_without_thermal_terms_by_ωB97M-V_kJ_per_mol": -0.1, "centre": "Si2", "centre's_charge": 1.92, "centre's_neighbours": [{"atoms": "Si2–C5", "group": "CH₂(Si), which leaves", "length_ang": 1.86, "bond_order": 0.76, "charge": -1.13}, {"atoms": "Si2–F1", "group": "F", "length_ang": 1.701, "bond_order": 0.51, "charge": -0.65, "hydrogen_bonds_accepted": 0, "angle_from_the_leaving_atom": 95}, {"atoms": "Si2–F3", "group": "F", "length_ang": 1.779, "bond_order": 0.42, "charge": -0.6, "hydrogen_bonds_accepted": 1, "angle_from_the_leaving_atom": 93}, {"atoms": "Si2–F4", "group": "F", "length_ang": 1.638, "bond_order": 0.61, "charge": -0.59, "hydrogen_bonds_accepted": 0, "angle_from_the_leaving_atom": 121}, {"atoms": "Si2–O9", "group": "OH", "length_ang": 1.702, "bond_order": 0.63, "charge": -0.82, "hydrogen_bonds_accepted": 1, "angle_from_the_leaving_atom": 121}]}, {"point": "saddle 4", "what": "Between the two ends of its descents, Si2–C5 breaks, H21 moves from O9 to O7 and H23 moves from O10 to C5.", "unstable_mode_per_cm": "678i", "that_mode_mostly_changes": ["O10–H23", "C5–H23"], "free_energy_at_25_C_kJ_per_mol": {"ωB97M-V": 186.2, "PBE0-D3(BJ)": 181.1, "r²SCAN-D4": 166.6, "LC-ωPBE-D3(BJ)": 183.5, "CCSD(T)": 200.3, "ωB97M-V in C-PCM": 199.6}, "energy_without_thermal_terms_by_ωB97M-V_kJ_per_mol": 121.4, "centre": "Si2", "centre's_charge": 1.96, "centre's_neighbours": [{"atoms": "Si2–C5", "group": "CH₃(Si), which leaves", "length_ang": 1.956, "bond_order": 0.56, "charge": -1.12}, {"atoms": "Si2–F1", "group": "F", "length_ang": 1.687, "bond_order": 0.52, "charge": -0.64, "hydrogen_bonds_accepted": 0, "angle_from_the_leaving_atom": 88}, {"atoms": "Si2–F3", "group": "F", "length_ang": 1.633, "bond_order": 0.6, "charge": -0.58, "hydrogen_bonds_accepted": 0, "angle_from_the_leaving_atom": 117}, {"atoms": "Si2–F4", "group": "F", "length_ang": 1.677, "bond_order": 0.52, "charge": -0.64, "hydrogen_bonds_accepted": 0, "angle_from_the_leaving_atom": 89}, {"atoms": "Si2–O8", "group": "OH", "length_ang": 1.678, "bond_order": 0.69, "charge": -0.83, "hydrogen_bonds_accepted": 1, "angle_from_the_leaving_atom": 126}], "other_changing_bonds": [{"atoms": "C5–H23", "length_ang": 1.274, "bond_order": 0.49}, {"atoms": "O7–H21", "length_ang": 1.442, "bond_order": 0.24}, {"atoms": "O9–H21", "length_ang": 1.059, "bond_order": 0.59}, {"atoms": "O10–H23", "length_ang": 1.412, "bond_order": 0.26}]}, "the products' complex"], "barrier_at_25_C_kJ_per_mol": {"ωB97M-V": 186.2, "PBE0-D3(BJ)": 181.1, "r²SCAN-D4": 166.6, "LC-ωPBE-D3(BJ)": 183.5, "CCSD(T)": 200.3, "ωB97M-V in C-PCM": 199.6}}, "net_reaction": {"about": "That bond's reaction with the neutral reagent, between separate molecules in the continuum with no explicit water, each at 1 mol/L but for water, which is pure. Against eight measured equilibria, ωB97M-V's net reactions are 28 kJ/mol (109%) too favourable for the four in which HF replaces a borate's OH, and 6 (47%) off on average for the rest.", "smiles": "F[Si](F)(F)C[SiH3] + O >> C[SiH3] + O[Si](F)(F)F", "free_energy_at_25_C_kJ_per_mol": {"ωB97M-V": -81.6, "PBE0-D3(BJ)": -76.3, "r²SCAN-D4": -86.6, "LC-ωPBE-D3(BJ)": -75.0, "CCSD(T)": -84.2, "ωB97M-V in C-PCM": -88.9}, "energy_without_thermal_terms_by_ωB97M-V_kJ_per_mol": -67.6}, "other_saddles_or_held_points": {"about": "These are the structures' own B3LYP-D4 energies, with no thermal terms, above the reactants' complex. None is on the paths above.", "list": [{"between": ["the reactants' complex", "the products' complex"], "is_a_saddle": true, "energy_kJ_per_mol": 171.4, "changing_bonds_ang": ["Si–C 1.99", "C–H 1.24", "O–H 1.06", "O–H 1.48", "O–H 1.44"]}]}, "starts_in_the_search": 8612, "doubts": ["Some of these results are doubtful; see the notes after them."], "series": ["Si–CH₂SiH₃, with OH or F on the centre, in which what changes is the number of F groups on the centre", "SiF₃ bound to a bridging C, in which what changes is the group that leaves", "SiF–CH₂SiH₃, with F or CH₂SiH₃ on the centre, in which what changes is the number of CH₂SiH₃ groups on the centre", "SiF₃ bound to SiH₃ through a bridge, in which what changes is the bridge", "SiF₃–CH₂SiH₃ with each etchant"], "structures_ang": {"the separate cluster": ["F 0.192 -0.428 2.384", "Si 0.651 -1.024 0.973", "F -0.305 -2.278 0.713", "F 2.100 -1.648 1.229", "C 0.609 0.200 -0.362", "Si -1.062 0.958 -0.806", "H 1.299 1.018 -0.084", "H 1.024 -0.279 -1.268", "H -1.998 -0.102 -1.254", "H -1.639 1.645 0.375", "H -0.871 1.939 -1.900"], "the reactants' complex": ["F 0.314 1.424 1.927", "Si 0.350 2.260 0.561", "F 1.632 3.208 0.728", "F -0.883 3.272 0.621", "C 0.470 1.258 -0.946", "Si 2.068 0.296 -1.239", "O -1.242 -1.703 0.693", "O -0.502 -2.211 -1.723", "O -2.355 0.619 0.745", "O 0.791 -1.482 2.255", "H 0.344 1.952 -1.797", "H -0.378 0.556 -0.972", "H 3.226 1.224 -1.224", "H 2.263 -0.729 -0.187", "H 1.996 -0.364 -2.564", "H 1.612 -1.747 1.807", "H -0.949 -1.898 -0.266", "H -0.410 -1.634 1.289", "H -0.779 -1.515 -2.341", "H -0.904 -3.026 -2.065", "H -2.846 0.791 1.565", "H -2.994 0.769 0.030", "H -1.710 -0.794 0.706", "H 0.887 -0.525 2.396"], "saddle 1": ["F 2.763 0.644 -3.033", "Si 1.946 -0.167 -1.909", "F 2.731 0.219 -0.570", "F 2.280 -1.691 -2.254", "C 0.195 0.316 -1.997", "Si -0.310 1.893 -1.098", "O -1.999 -1.577 0.315", "O 0.898 -1.761 0.326", "O -1.632 0.033 2.247", "O 0.896 0.171 2.469", "H -0.044 0.451 -3.068", "H -0.429 -0.509 -1.623", "H -1.768 2.103 -1.271", "H -0.002 1.797 0.348", "H 0.419 3.057 -1.662", "H -2.596 -2.313 0.534", "H -1.819 -0.601 1.447", "H -2.370 -1.167 -0.484", "H 1.023 -1.146 1.073", "H -0.071 -1.830 0.249", "H -2.000 0.910 2.034", "H -0.605 0.131 2.359", "H 1.238 0.002 3.363", "H 1.258 1.034 2.204"], "intermediate 1": ["F 2.178 0.173 -2.947", "Si 1.520 -0.422 -1.530", "F 2.792 0.105 -0.655", "F 1.543 -1.955 -2.079", "C -0.051 0.553 -1.575", "Si 0.088 2.343 -1.028", "O -1.532 -2.199 0.302", "O 1.042 -1.291 0.176", "O -1.813 -0.161 1.832", "O 0.648 0.323 2.340", "H -0.398 0.580 -2.623", "H -0.842 0.082 -0.972", "H -1.232 3.014 -1.144", "H 0.533 2.443 0.385", "H 1.065 3.079 -1.871", "H -1.765 -3.051 0.707", "H -1.773 -0.976 1.203", "H -2.013 -2.163 -0.542", "H 1.025 -0.696 0.968", "H 0.165 -1.750 0.176", "H -2.210 0.583 1.341", "H -0.843 0.093 2.073", "H 0.954 0.041 3.219", "H 0.918 1.252 2.244"], "saddle 2": ["F -1.057 -0.588 -0.881", "Si -0.989 -0.663 0.784", "F -0.724 -0.736 2.437", "F -2.223 -1.723 0.864", "C 0.835 -1.456 0.571", "Si 0.304 -3.323 0.541", "O 0.907 2.246 -1.972", "O -1.434 0.952 0.870", "O -1.426 2.623 -1.004", "O 1.670 1.134 0.464", "H 1.535 -1.571 1.419", "H 1.363 -1.519 -0.399", "H -0.572 -3.574 -0.618", "H 1.593 -4.028 0.389", "H -0.342 -3.678 1.819", "H 1.378 3.041 -2.273", "H 1.347 1.752 1.141", "H 0.948 1.618 -2.714", "H -1.465 1.353 1.753", "H -0.517 2.502 -1.469", "H -2.130 2.422 -1.648", "H -1.472 1.922 -0.231", "H 1.030 -0.255 0.559", "H 1.441 1.549 -0.401"], "the products' complex": ["F -1.514 -1.038 2.316", "Si -1.184 0.510 2.437", "F -0.039 0.674 3.518", "F -2.489 1.178 3.047", "C 0.126 -1.878 -0.781", "Si 1.267 -2.207 0.662", "O -1.749 1.011 -1.326", "O -0.712 1.177 1.076", "O 1.731 1.825 -0.099", "O 0.609 1.602 -2.291", "H 0.498 -1.035 -1.384", "H 0.063 -2.767 -1.429", "H 0.769 -3.330 1.499", "H 2.632 -2.561 0.187", "H 1.398 -1.013 1.537", "H -2.074 0.120 -1.542", "H -0.337 1.351 -2.025", "H -2.475 1.620 -1.540", "H -1.191 1.102 0.194", "H 0.972 0.864 -2.814", "H 0.994 1.583 0.504", "H 2.427 1.164 0.053", "H -0.888 -1.632 -0.431", "H 1.164 1.678 -1.367"], "saddle 3": ["F 3.588 -0.378 -0.581", "Si 2.043 0.280 -0.732", "F 2.507 1.618 0.093", "F 2.212 0.382 -2.357", "C 1.182 -1.138 0.100", "Si 1.361 -1.205 1.967", "O 0.377 1.178 -0.974", "O -1.463 0.031 -2.099", "O -1.223 1.616 0.928", "O -2.964 -0.113 0.096", "H 1.627 -2.072 -0.283", "H 0.105 -1.163 -0.126", "H 2.788 -1.230 2.375", "H 0.698 -2.422 2.503", "H 0.722 -0.020 2.602", "H -0.483 1.469 0.198", "H 0.480 2.040 -1.413", "H -0.577 0.540 -1.637", "H -2.111 -0.126 -1.349", "H -1.194 -0.842 -2.438", "H -0.848 1.408 1.805", "H -1.955 0.937 0.722", "H -3.889 0.182 0.043", "H -2.983 -0.970 0.556"], "intermediate 2": ["F 1.386 -0.030 -3.094", "Si 0.051 0.217 -2.070", "F -1.421 0.266 -1.072", "F -0.928 0.410 -3.369", "C 0.789 1.692 -1.211", "Si 2.018 1.261 0.136", "O -1.807 0.956 1.298", "O -0.835 -2.550 0.413", "O 0.244 -1.359 -1.454", "O -0.700 -0.990 2.533", "H 1.337 2.297 -1.952", "H 0.010 2.329 -0.764", "H 1.375 0.482 1.226", "H 3.138 0.448 -0.405", "H 2.592 2.494 0.737", "H -1.358 0.228 1.869", "H -1.368 1.808 1.482", "H -1.643 0.717 0.320", "H -0.787 -1.986 1.249", "H -1.777 -2.702 0.214", "H 1.002 -1.853 -1.803", "H -0.392 -2.010 -0.406", "H 0.221 -0.807 2.792", "H -1.147 -1.316 3.333"], "saddle 4": ["F -1.666 -1.940 -0.502", "Si -0.900 -0.914 0.596", "F -1.454 -1.791 1.858", "F -0.052 0.108 1.621", "C 0.807 -1.463 -0.186", "Si 1.217 -2.989 0.934", "O 0.794 3.096 -0.284", "O -1.841 0.384 0.102", "O -1.499 2.827 0.664", "O 0.630 0.691 -1.758", "H 1.766 -0.962 0.051", "H 0.860 -2.037 -1.130", "H 0.158 -4.005 0.783", "H 2.504 -3.493 0.411", "H 1.358 -2.545 2.334", "H 0.889 3.864 -0.870", "H -0.171 0.748 -2.310", "H 0.852 2.306 -0.866", "H -2.517 0.203 -0.569", "H -1.490 2.959 1.630", "H -0.526 3.013 0.290", "H -1.684 1.825 0.478", "H 0.598 -0.428 -0.898", "H 1.366 0.544 -2.380"]}, "notes_on_the_results": {"doubts": ["For saddle 1: the surface is so flat that the vibrations don't confirm it as a saddle."]}, "run_times": ["search by a learned potential (OrbMol-v2) plus a model of solvation (24 atoms): 808 s on 32 vCPUs (AMD EPYC).", "convergence of saddles, with the descents to their ends, by B3LYP-D4 in C-PCM water, in PySCF, 5 runs (24 atoms): 426 to 983 s each on 8 vCPUs (AMD EPYC, Intel Xeon).", "relaxation of the lowest candidates by B3LYP-D4 in C-PCM water, in PySCF, 5 runs (24 atoms): 33 to 462 s each on 8 vCPUs (AMD EPYC, Intel Xeon).", "vibrations by B3LYP-D4 in C-PCM water, in PySCF, 8 runs (24 atoms): 455 to 629 s each on 16 vCPUs (AMD EPYC).", "search by a learned potential (OrbMol-v2) plus a model of solvation, 2 runs (11 to 13 atoms): 21 to 310 s each on 16 vCPUs (AMD EPYC).", "relaxation of the lowest candidates by B3LYP-D4 in C-PCM water, in PySCF, 5 runs (3 to 13 atoms): 16 to 107 s each on 4 vCPUs (AMD EPYC, Intel Xeon).", "vibrations by B3LYP-D4 in C-PCM water, in PySCF, 5 runs (3 to 13 atoms): 7 to 190 s each on 4 vCPUs (AMD EPYC, Intel Xeon).", "search by a learned potential (OrbMol-v2) plus a model of solvation, 3 runs (3 to 8 atoms): 10 to 93 s each on 4 vCPUs (AMD EPYC, Intel Xeon).", "def2-TZVPD single points in PySCF, in four functionals in SMD water, and in ωB97M-V also in C-PCM and a vacuum, 13 runs (3 to 24 atoms): 18 to 687 s each on 4 vCPUs (AMD EPYC)."]}